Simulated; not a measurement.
{"formula": "V2OF5", "space_group": "P1", "property": "a calculation that gave no result", "of": {"calculation": "a slab", "settings": {"faces": 3, "most_electrons": 3000, "hybrid_electrons": 1650, "states": true, "thickness": 12, "hybrid": true}, "face": "(1 0 -2)", "cut": "1 of 2"}, "method": {"name": "a slab, for the crystal as relaxed in r²SCAN+U (U = 1 eV on V)", "program": "dft"}, "notes": ["The remaining notes are on the crystal's structure and ground state.", "In our tests on five chlorides and bromides, the gap in r²SCAN with a U was up to 1.5 eV too narrow. We have tested no fluoride, whose gap may be several eV too narrow.", "r²SCAN+U can choose the wrong magnetic order, or give one to a crystal that really has none."], "caution": "Some of these results are doubtful; see the notes after them.", "structure": {"cell": {"a": 5.137, "b": 5.326, "c": 12.572, "alpha": 88.12, "beta": 89.51, "gamma": 61.28}, "sites": [["V", "1a", 0, 0, 0], ["V", "1a", 0.0073, 0.0062, 0.4883], ["V", "1a", 0.2976, 0.3724, 0.1596], ["V", "1a", 0.3248, 0.3466, 0.6648], ["V", "1a", 0.6417, 0.6897, 0.333], ["V", "1a", 0.6885, 0.6628, 0.821], ["O", "1a", 0.0941, 0.656, 0.0844], ["O", "1a", 0.2467, 0.8818, 0.3903], ["O", "1a", 0.9312, 0.5388, 0.7254], ["F", "1a", 0.064, 0.4758, 0.2861], ["F", "1a", 0.1288, 0.1323, 0.1195], ["F", "1a", 0.1874, 0.2234, 0.5468], ["F", "1a", 0.2582, 0.685, 0.5854], ["F", "1a", 0.387, 0.8237, 0.9413], ["F", "1a", 0.3938, 0.0069, 0.7453], ["F", "1a", 0.4619, 0.4734, 0.7838], ["F", "1a", 0.542, 0.5281, 0.2167], ["F", "1a", 0.5826, 0.0137, 0.2486], ["F", "1a", 0.6034, 0.1868, 0.0534], ["F", "1a", 0.7106, 0.3528, 0.4174], ["F", "1a", 0.7364, 0.1431, 0.6116], ["F", "1a", 0.7777, 0.8183, 0.4513], ["F", "1a", 0.8486, 0.8959, 0.8807], ["F", "1a", 0.9141, 0.3657, 0.9243]], "relaxed_in": "r²SCAN+U (U = 1 eV on V)", "starting_structure": "a calculated one from the Materials Project"}, "ground_state": {"method": "r²SCAN+U", "program": "dft", "energy_above_hull_meV_per_atom": 0, "magnetic_order": "ferromagnetic", "kind_of_order_is_decided_in_this_method": false}, "notes_on_the_results": {"notes": ["Those differ slightly, which adds to the error of any difference between the runs, and can by itself fail a check.", "The slab of (1 0 -2) gave no values. A run needed more time or memory than it was given.", "The remaining notes are on the crystal's structure and ground state.", "The magnetic order is undecided, since the lowest states are too close to rank with confidence.", "The gap depends on the order: in r²SCAN+U and on the same k-points, another state, with a net moment of 1.0 μB per formula unit, has a gap that is 0.12 eV wider."]}, "run_times": {"this_calculation": ["The learned potential PET-OMat, first guess at the structure, which DFT may not use (24 atoms): 18 s on 4 vCPUs (AMD EPYC).", "The learned potential PET-OMat, screening and relaxations of candidate slabs, 5 runs (at most 96 atoms): from 1.8 min (1 face) to 9.7 min (16 faces) on 16 vCPUs, summing to 18 min.", "r²SCAN+U single point, 16 runs (spin-polarised): from 15 s (24 atoms, 48 k-points) to 17 min (120 atoms, 8 k-points, cell with vacuum) on 16 vCPUs, summing to 89 min.", "r²SCAN+U single point, 4 runs (120 atoms, spin-polarised, cell with vacuum): from 20 min (44 k-points) to 1.7 h (55 k-points) on 32 vCPUs, summing to 3.5 h.", "r²SCAN+U single point, unfinished (120 atoms, 44 k-points, spin-polarised, cell with vacuum): 48 min on 32 vCPUs (Intel Xeon).", "r²SCAN+U single point (48 atoms, 121 k-points, spin-polarised, cell with vacuum): 68 min on 32 vCPUs (AMD EPYC).", "r²SCAN+U relaxation in a fixed cell, 5 runs (spin-polarised): from 35 s (24 atoms, 48 k-points, 6 steps) to 22 min (72 atoms, 8 k-points, cell with vacuum, 31 steps) on 16 vCPUs, summing to 59 min.", "r²SCAN+U single point, with its SCF unconverged, 2 runs (120 atoms, 8 k-points, spin-polarised, cell with vacuum): 60 to 83 min each on 32 vCPUs.", "r²SCAN+U single point, out of memory (120 atoms, 8 k-points, spin-polarised, cell with vacuum): 13 s on 32 vCPUs (Intel Xeon).", "r²SCAN+U single point with band energies (24 atoms, 24 k-points, bands at 1 k-point, spin-polarised): 15 s on 16 vCPUs (AMD EPYC).", "HSE06 single point with band energies (24 atoms, 24 k-points, bands at 3 k-points, spin-polarised): 2.7 min on 16 vCPUs (AMD EPYC).", "Together these used 296 vCPU-hours."]}}